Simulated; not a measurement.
{"formula": "BaPt2Ge2", "space_group": "C2/c", "property": "orbital make-up of the electronic states", "method": {"name": "r²SCAN, with Löwdin's projections of the states", "program": "our DFT code", "known_error": "In our tests on 61 crystals, our DFT code and VASP agreed within 0.05 eV on a centre and 1 point on a share nine times in ten, but another choice of orbitals often changes a share by 10 to 60% of itself, and typically moves a centre by 0.1 eV, or by 0.3 for an early metal's d and 0.7 for a metal's p."}, "notes": ["Our DFT code projects the states on free atoms' orbitals, made orthogonal by Löwdin's method, and our own script averages over energy, so counts and shares are approximate.", "A shell's centre is the mean energy of the middle 80% of its filled states, over all its element's atoms, and its marks are the means around their 10% and 90% points. Its count includes its share of the bonds, so a formally empty shell has one too.", "Energies are from the Fermi level, and states are counted down to −12 eV, or −17 for Ba 5p, Ge 4s and Ge 4p. A shell may have gaps between its marks, so its centre is a mean and needn't be a level. Weight in a distant band can pull a mark far out, and the centre too.", "Densities of states are of both spins, and are converged to about 5%, except beside narrow peaks and in dips. Those at the Fermi level are averaged over about 0.1 eV, so beside a steep edge they take in its tail.", "The rest of the states lies in shells that aren't named, such as most elements' outer s, or in no orbital, as between the atoms. Most metals' empty p shells aren't projected on, so their neighbours' counts and shares take in part of that weight.", "The empty d shell of Ba is projected on for the shares, and not for the counts.", "The d shell of Ba is wide enough to take in part of the neighbours' states, so its weight at the Fermi level can be too high.", "These states are calculated without spin–orbit coupling, which would split Ba 5p and Pt 5d."], "values": {"filled_shells": {"Ba 5p": {"electrons_per_atom": 6.0, "centre_eV": -13.94, "lower_mark_eV": -14.1, "upper_mark_eV": -13.5}, "Pt 5d": {"electrons_per_atom": 9.0, "centre_eV": -3.86, "lower_mark_eV": -5.9, "upper_mark_eV": -2.2}, "Ge 4s": {"electrons_per_atom": 1.5, "centre_eV": -9.14, "lower_mark_eV": -11.0, "upper_mark_eV": -2.8}, "Ge 4p": {"electrons_per_atom": 3.0, "centre_eV": -3.63, "lower_mark_eV": -7.0, "upper_mark_eV": -0.7}}, "states_at_the_fermi_level_per_eV_per_atom": 0.33, "mean_states_per_eV_per_atom_in_ranges_from_the_fermi_level": {"−1.5 to 0 eV": 0.4, "−0.3 to 0 eV": 0.35, "0 to 0.3 eV": 0.34, "0 to 1.5 eV": 0.39}, "shares_at_the_fermi_level_percent": {"Ge 4p": 38, "Pt 5d": 25, "Ba 5d": 22, "Ge 4s": 5, "the rest": 10}, "states_at_the_fermi_level_per_eV_per_atom_of_its_element": {"Ba 5d": 0.37, "Pt 5d": 0.2, "Ge 4s": 0.037, "Ge 4p": 0.32}}, "structure": {"cell": {"a": 11.343, "b": 6.993, "c": 8.005, "beta": 132.87}, "sites": [["Ba", "4e", 0, 0.1206, 0.25], ["Pt", "8f", 0.1165, 0.3965, 0.7077], ["Ge", "8f", 0.179, 0.3466, 0.0733]], "relaxed_in": "r²SCAN", "starting_structure": "a calculated one from the Alexandria database"}, "ground_state": {"method": "r²SCAN", "program": "our DFT code", "energy_above_hull_meV_per_atom": 0, "magnetic_order": "none"}, "notes_on_the_results": {"notes": ["Within 1.5 eV of the Fermi level the density of states, per eV and atom and averaged over about 0.1 eV, is highest (0.53) at +1.15 eV. Within 1.5 eV of the Fermi level it is lowest (0.27) at +0.40 eV."]}, "run_times": {"this_property": ["Our DFT code, r²SCAN single point with density of states, 2 runs (10 atoms, 7×7×7 k-mesh, 13×13×13 k-mesh for the density of states): 66 to 68 s each on 16 vCPUs (AMD EPYC).", "Of these, the runs added for the analysis of the shells (methods run: r²SCAN) used 18 vCPU-minutes.", "Of these, the runs added for the analysis of the Fermi level (methods run: r²SCAN) used 18 vCPU-minutes.", "A calculation may also rest on runs that weren't added for it."]}}